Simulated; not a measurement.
{"formula": "Ca5Sn2As6", "space_group": "Pbam", "property": "large polarons", "method": {"name": "r²SCAN+rVV10, by Fröhlich's model and Feynman's solution of it, from the band masses, the Born charges and the vibrations at Γ, with the response to a field in r²SCAN", "program": "dft", "known_error": "In our tests on six simple semiconductors and halides, the electrons' coupling lay within 20% of the value that follows from measurements in five (listed by Devreese, arXiv:cond-mat/0004497) and was half of it in CuCl (whose measured phonon we took from memory), and holes, edges of d or f bands and compounds of Pb, Bi or Po weren't tested."}, "notes": ["Spin–orbit coupling is left out. Where an edge is made of the levels of Sn or As, other than s levels, it can change that carrier's mass severalfold, and the other values change with the mass.", "Masses are in electron masses, at the polar phonons' energy from each band edge, and α is the Fröhlich coupling. The model leaves out short-range forces, which can trap a carrier whatever its α.", "Here k is in the reciprocal vectors of the cell that is given."], "caution": "Some of these results are doubtful; see the notes after them.", "structure": {"cell": {"a": 11.806, "b": 13.577, "c": 4.124}, "sites": [["Ca", "2a", 0, 0, 0], ["Ca", "4g", 0.1234, 0.2396, 0], ["Ca", "4g", 0.128, 0.5656, 0], ["Sn", "4h", 0.2141, 0.8927, 0.5], ["As", "4g", 0.1259, 0.7982, 0], ["As", "4h", 0.0674, 0.3877, 0.5], ["As", "4h", 0.1693, 0.0808, 0.5]], "relaxed_in": "r²SCAN+rVV10", "starting_structure": "a calculated one from the Materials Project"}, "values": {"electron_frohlich_coupling": 0.362, "electron_polaron_binding_meV": 9.3, "electron_polaron_mass_m_e": 0.17, "hole_frohlich_coupling": 0.557, "hole_polaron_binding_meV": 14, "hole_polaron_mass_m_e": 0.38, "mean_longitudinal_polar_phonon_meV": 26}, "ground_state": {"method": "r²SCAN+rVV10", "program": "dft", "energy_above_hull_meV_per_atom": 0, "magnetic_order": "none"}, "notes_on_the_results": {"notes": ["ε∞ is 11.07 and ε₀ is 19.4, and 1/ε∞ − 1/ε₀, as a mean over directions, is 0.0388. The longitudinal polar modes that screen most lie between 19 and 30 meV.", "Electrons, at Γ: the conductivity mass is 0.16, and α uses ⟨√m⟩² = 0.16. Summed over the polar modes, α is 0.36, and with a mean phonon of 26 meV the length √(ħ/2mω) is 30.4 Å. The polaron is bound by 9.3 meV, and its mass is 0.17.", "Holes, at a point near k = (0, 0, 0.13): the conductivity mass is 0.34, and α uses ⟨√m⟩² = 0.38. Summed over the polar modes, α is 0.56, and with a mean phonon of 26 meV the length √(ħ/2mω) is 19.8 Å. The polaron is bound by 14.4 meV, and its mass is 0.38. With the band's anisotropy, the coupling is taken to add to the polaron's mass as α = 0.62 would in a round band. By direction and band, the masses run from about 0.18 to 0.68 or more, so one mass stands for them only roughly. Another valley at a point near k = (0, 0.46, 0), 0.09 eV further from the gap, is left out.", "With so narrow a calculated gap, ε∞ and a light band's mass can be far off, and the polarons' values with them.", "The remaining notes are on the crystal's structure and ground state.", "At its size, the gap in r²SCAN+rVV10 is typically 20 to 40% too narrow, by our tests, and can be under half the real one."]}, "run_times": {"this_property": ["r²SCAN+rVV10 finite-difference Γ-point phonons with their ground state (26 atoms, 72 k-points): 22 min on 16 vCPUs (Intel Xeon).", "r²SCAN DFPT permittivity and Born charges with their ground state (26 atoms, 72 k-points, further k-points of its own for the field's response): 5.9 min on 16 vCPUs (AMD EPYC).", "r²SCAN+rVV10 single point with band energies, 6 runs (26 atoms, 40 k-points): from 12 s (bands at 11 k-points) to 74 s (bands at 56 k-points) on 16 vCPUs, summing to 3.6 min.", "Together these used 8.3 vCPU-hours."]}}